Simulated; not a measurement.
{"formula": "Ag2Se2O7", "space_group": "P-1", "property": "refractive index and optical absorption", "method": {"name": "r²SCAN by independent particles, moved to HSE06's gap, without excitons, local fields, phonons or spin–orbit coupling", "program": "dft", "known_error": "In our tests on 54 crystals with direct gaps over 1.2 eV, it missed the refractive index measured below the gap by 3% on average, while Abbe numbers were about a quarter too high, and absorption near the edge was often only half the measured."}, "notes": ["The onsets share the error of HSE06's gap. In our tests on 80 compounds of Cu or Ag, HSE06 missed the measured gap by 0.35 eV on average, and was usually too narrow.", "The remaining notes are on the crystal's structure and ground state.", "r²SCAN puts Cu's and Ag's filled d levels too high, so such a compound's gap is typically 0.8 to 1.5 eV too narrow, and can close."], "caution": "The crystal's structure or ground state is in some doubt; see the notes after the results.", "structure": {"cell": {"a": 7.058, "b": 6.978, "c": 7.092, "alpha": 65.54, "beta": 84.67, "gamma": 81.64}, "sites": [["Ag", "2i", 0.0898, 0.2611, 0.2444], ["Ag", "2i", 0.3789, 0.7146, 0.4148], ["Se", "2i", 0.1171, 0.2339, 0.728], ["Se", "2i", 0.3979, 0.7986, 0.8715], ["O", "2i", 0.035, 0.865, 0.3568], ["O", "2i", 0.0243, 0.3586, 0.8702], ["O", "2i", 0.2623, 0.7374, 0.7361], ["O", "2i", 0.2567, 0.0175, 0.9171], ["O", "2i", 0.2653, 0.3589, 0.5403], ["O", "2i", 0.4116, 0.1007, 0.2593], ["O", "2i", 0.4295, 0.6369, 0.111]], "relaxed_in": "r²SCAN", "starting_structure": "a guess, made by putting other elements into another crystal's structure, and relaxing or resizing it with learned potentials"}, "values": {"refractive_index_at_long_wavelengths": 1.92, "electronic_permittivity": 3.71, "refractive_index_at_589_nm": 1.98, "refractive_index_at_589_nm_by_polarisation": {"at 50° from c": 1.97, "at 25° from b": 1.98, "nearly perpendicular to the bc plane": 1.99}, "birefringence_at_long_wavelengths": 0.021, "birefringence_at_589_nm": 0.027, "abbe_number": null, "onset_of_direct_absorption_at_1_per_μm_eV": 3.17, "onset_above_band_gap_eV": 0.58, "onset_of_direct_absorption_at_10_per_μm_eV": 4.27, "direct_absorption_at_589_nm_per_μm": 0, "efficiency_of_an_ideal_solar_cell_0.5_μm_thick_by_direct_absorption_percent": 3.0}, "ground_state": {"method": "r²SCAN", "program": "dft", "energy_above_hull_meV_per_atom": 20, "magnetic_order": "none"}, "notes_on_the_results": {"notes": ["Every transition is moved up by 1.33 eV, which makes the least direct gap 2.68 eV, as in HSE06. The band gap in HSE06 is 2.59 eV, and without phonons nothing is absorbed between the two.", "The transition across r²SCAN's least direct gap, at Γ, is weak: its Kane energy 2|p|²/m is 0.01 eV, as a mean over polarisations. The first transition at that point whose mean Kane energy is 1 eV or more lies 2.53 eV higher.", "Direct absorption that is under 1 per μm, but can still matter in a thick piece, begins at the least direct gap of 2.68 eV.", "Some polarisation reaches 1 per μm at 3.11 eV, and at 3.31 eV all of them do, a spread of 0.20 eV. The first polarisation lies at 16° from b and the last at 21° from c, 86° apart.", "Up to 10 eV, the mean ε₂, smoothed by 0.1 eV, has a peak of 2.9 at 7.7 eV.", "The mean index rises by 0.0479 from 656 to 486 nm, for an Abbe number of 20.5, which doesn't count, since the crystal absorbs at or near those wavelengths.", "Sunlight (AM1.5G) offers 5.1 mA/cm² above the band gap of 2.59 eV, of which a film 500 nm thick on a mirror, with no reflection at its front, absorbs 1.5 by direct transitions. With only the radiative loss of a perfect absorber with that gap, a film's efficiency would be 3.0%.", "The remaining notes are on the crystal's structure and ground state.", "Learned potentials relaxed some other structures of this formula and put them higher, and DFT didn't calculate them, so one may still be lower."]}, "run_times": {"this_property": ["HSE06 single point with band energies (22 atoms, 48 k-points, bands at 4 k-points): 39 s on 32 vCPUs (AMD EPYC).", "r²SCAN single point with independent-particle optics (22 atoms, 60 k-points, 179 bands, k·p interpolation between the k-points): 38 s on 16 vCPUs (AMD EPYC).", "r²SCAN single point with independent-particle optics (22 atoms, 60 k-points, 1 k-point for the optics, 29 empty bands): 21 s on 16 vCPUs (AMD EPYC).", "Together these used 37 vCPU-minutes."]}}